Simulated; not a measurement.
{"series": "the O vacancy + H₂ → 2 H on its cations, at the vacancy that O233 leaves in a stack of orthorhombic HfO₂(100) on amorphous SiO₂, and in stacks of the same bonding, by the share of Zr among Hf and Zr", "what_changes": "the share of Zr among Hf and Zr", "about": "These values are gathered from the members' own records, and the series may have further members that aren't given here. A pair of members is compared in the methods that have both. The methods disagree on it if two put it in opposite orders, each by more than any stated margin, and it's otherwise too close to tell if one is within that margin. Signs are counted likewise. A percentage is null where the mean size is within the margin. Agreement between methods doesn't show that they're right.", "quantities": [{"quantity": "the barrier from the start, in eV", "methods_and_checks": ["Plane-wave PAW DFT, with waves that fade out about a cutoff of 510 eV and end at 561, the one k-point (¼, ¼, ¼) and 0.01 eV of Gaussian smearing. A learned potential proposed each route, and r²SCAN and HSE06 each relaxed its ends and its elastic band, unless a member's note says otherwise. The other hybrids are single points on HSE06's path, and the other functionals on r²SCAN's. Each member has its own lowest route, so the partner atoms can differ, as well as what the series changes. A route has a start and an end. Each is this route's own local minimum, with the reactants or the products side by side, and their lowest form can lie well under it. A site alone was relaxed once from the clean stack's structure, with no search for lower forms. Against 10 measured activation energies of H₂'s reaction with dangling bonds and of the H's loss, with zero-point terms, HSE06 was 0.35 eV off on average (16% of their size). That missed our marks, but beat predicting no change between like cases. The others' mean misses were: HISS 0.36 eV (17%), r²SCAN 0.39 eV (18%). At the Si and Ge of a channel, its barriers counted from H₂ in the gas were on average 0.33 eV too low (21%), and its energies to free an H atom 0.48 eV too high (18%). Some of the measured barriers count from H₂ dissolved in the oxide, which could move that first error by 0.1 eV (6%) either way. Those are all in Si, SiGe, SiC or SiO₂, and no other material's, passivant's or step's energy was checked."], "members": [{"member": "0%: a vacancy of O, with orthorhombic HfO₂", "note": "In HSE06 and r²SCAN the step between the relaxed ends differs from its name, as Si169–H263 also forms.", "HSE06": 1.43, "HISS": 1.47, "r²SCAN": 1.33, "r²SCAN+rVV10": 1.33, "RPBE": 1.6}, {"member": "50%: a vacancy of O, with orthorhombic Hf₀.₅Zr₀.₅O₂", "note": "In HSE06 and r²SCAN the step between the relaxed ends differs from its name, as Si169–H263 also forms. In r²SCAN another route's start, with the reactants placed otherwise, lies 0.36 eV under this one's, so the barrier from there is that much higher. The two paths differ in whether Hf46–H262 changes, so some of the functionals' spread may come from that.", "HSE06": 0.91, "HISS": 0.94, "r²SCAN": 0.89, "r²SCAN+rVV10": 0.89, "RPBE": 1.03}], "agreement": {"margin": 0.05, "all methods": {"on_each_member's_sign": {"agree": 2, "disagree": 0}, "on_each_pair's_order": {"agree": 1, "disagree": 0}}, "HISS against HSE06": {"on_each_member's_sign": {"agree": 2, "disagree": 0}, "on_each_pair's_order": {"agree": 1, "disagree": 0}, "mean_difference": 0.035, "mean_absolute_difference_as_percent_of_the_mean_size": 3.0, "mean_absolute_difference_in_changes_between_members_as_percent_of_their_mean_size": 1.9}, "r²SCAN against HSE06": {"on_each_member's_sign": {"agree": 2, "disagree": 0}, "on_each_pair's_order": {"agree": 1, "disagree": 0}, "mean_difference": -0.06, "mean_absolute_difference_as_percent_of_the_mean_size": 5.1, "mean_absolute_difference_in_changes_between_members_as_percent_of_their_mean_size": 15.4}, "r²SCAN+rVV10 against HSE06": {"on_each_member's_sign": {"agree": 2, "disagree": 0}, "on_each_pair's_order": {"agree": 1, "disagree": 0}, "mean_difference": -0.06, "mean_absolute_difference_as_percent_of_the_mean_size": 5.1, "mean_absolute_difference_in_changes_between_members_as_percent_of_their_mean_size": 15.4}, "RPBE against HSE06": {"on_each_member's_sign": {"agree": 2, "disagree": 0}, "on_each_pair's_order": {"agree": 1, "disagree": 0}, "mean_difference": 0.145, "mean_absolute_difference_as_percent_of_the_mean_size": 12.4, "mean_absolute_difference_in_changes_between_members_as_percent_of_their_mean_size": 9.6}}}, {"quantity": "the reverse barrier, in eV", "methods_and_checks": ["Plane-wave PAW DFT, with waves that fade out about a cutoff of 510 eV and end at 561, the one k-point (¼, ¼, ¼) and 0.01 eV of Gaussian smearing. A learned potential proposed each route, and r²SCAN and HSE06 each relaxed its ends and its elastic band, unless a member's note says otherwise. The other hybrids are single points on HSE06's path, and the other functionals on r²SCAN's. Each member has its own lowest route, so the partner atoms can differ, as well as what the series changes. A route has a start and an end. Each is this route's own local minimum, with the reactants or the products side by side, and their lowest form can lie well under it. A site alone was relaxed once from the clean stack's structure, with no search for lower forms. Against 10 measured activation energies of H₂'s reaction with dangling bonds and of the H's loss, with zero-point terms, HSE06 was 0.35 eV off on average (16% of their size). That missed our marks, but beat predicting no change between like cases. The others' mean misses were: HISS 0.36 eV (17%), r²SCAN 0.39 eV (18%). At the Si and Ge of a channel, its barriers counted from H₂ in the gas were on average 0.33 eV too low (21%), and its energies to free an H atom 0.48 eV too high (18%). Some of the measured barriers count from H₂ dissolved in the oxide, which could move that first error by 0.1 eV (6%) either way. Those are all in Si, SiGe, SiC or SiO₂, and no other material's, passivant's or step's energy was checked."], "members": [{"member": "0%: a vacancy of O, with orthorhombic HfO₂", "note": "In HSE06 and r²SCAN the step between the relaxed ends differs from its name, as Si169–H263 also forms.", "HSE06": 1.91, "HISS": 2.05, "r²SCAN": 1.85, "r²SCAN+rVV10": 1.83, "RPBE": 1.82}, {"member": "50%: a vacancy of O, with orthorhombic Hf₀.₅Zr₀.₅O₂", "note": "In HSE06 and r²SCAN the step between the relaxed ends differs from its name, as Si169–H263 also forms. In r²SCAN another route's start, with the reactants placed otherwise, lies 0.36 eV under this one's, so the barrier from there is that much higher. The two paths differ in whether Hf46–H262 changes, so some of the functionals' spread may come from that.", "HSE06": 1.72, "HISS": 1.84, "r²SCAN": 1.72, "r²SCAN+rVV10": 1.7, "RPBE": 1.66}], "agreement": {"margin": 0.05, "all methods": {"on_each_member's_sign": {"agree": 2, "disagree": 0}, "on_each_pair's_order": {"agree": 1, "disagree": 0}}, "HISS against HSE06": {"on_each_member's_sign": {"agree": 2, "disagree": 0}, "on_each_pair's_order": {"agree": 1, "disagree": 0}, "mean_difference": 0.13, "mean_absolute_difference_as_percent_of_the_mean_size": 7.2, "mean_absolute_difference_in_changes_between_members_as_percent_of_their_mean_size": 10.5}, "r²SCAN against HSE06": {"on_each_member's_sign": {"agree": 2, "disagree": 0}, "on_each_pair's_order": {"agree": 1, "disagree": 0}, "mean_difference": -0.03, "mean_absolute_difference_as_percent_of_the_mean_size": 1.7, "mean_absolute_difference_in_changes_between_members_as_percent_of_their_mean_size": 31.6}, "r²SCAN+rVV10 against HSE06": {"on_each_member's_sign": {"agree": 2, "disagree": 0}, "on_each_pair's_order": {"agree": 1, "disagree": 0}, "mean_difference": -0.05, "mean_absolute_difference_as_percent_of_the_mean_size": 2.8, "mean_absolute_difference_in_changes_between_members_as_percent_of_their_mean_size": 31.6}, "RPBE against HSE06": {"on_each_member's_sign": {"agree": 2, "disagree": 0}, "on_each_pair's_order": {"agree": 1, "disagree": 0}, "mean_difference": -0.075, "mean_absolute_difference_as_percent_of_the_mean_size": 4.1, "mean_absolute_difference_in_changes_between_members_as_percent_of_their_mean_size": 15.8}}}, {"quantity": "the reaction energy, in eV", "methods_and_checks": ["Plane-wave PAW DFT, with waves that fade out about a cutoff of 510 eV and end at 561, the one k-point (¼, ¼, ¼) and 0.01 eV of Gaussian smearing. A learned potential proposed each route, and r²SCAN and HSE06 each relaxed its ends and its elastic band, unless a member's note says otherwise. The other hybrids are single points on HSE06's path, and the other functionals on r²SCAN's. Each member has its own lowest route, so the partner atoms can differ, as well as what the series changes. A route has a start and an end. Each is this route's own local minimum, with the reactants or the products side by side, and their lowest form can lie well under it. A site alone was relaxed once from the clean stack's structure, with no search for lower forms. Against 10 measured activation energies of H₂'s reaction with dangling bonds and of the H's loss, with zero-point terms, HSE06 was 0.35 eV off on average (16% of their size). That missed our marks, but beat predicting no change between like cases. The others' mean misses were: HISS 0.36 eV (17%), r²SCAN 0.39 eV (18%). At the Si and Ge of a channel, its barriers counted from H₂ in the gas were on average 0.33 eV too low (21%), and its energies to free an H atom 0.48 eV too high (18%). Some of the measured barriers count from H₂ dissolved in the oxide, which could move that first error by 0.1 eV (6%) either way. Those are all in Si, SiGe, SiC or SiO₂, and no other material's, passivant's or step's energy was checked."], "members": [{"member": "0%: a vacancy of O, with orthorhombic HfO₂", "note": "In HSE06 and r²SCAN the step between the relaxed ends differs from its name, as Si169–H263 also forms.", "HSE06": -0.48, "HISS": -0.58, "r²SCAN": -0.52, "r²SCAN+rVV10": -0.5, "RPBE": -0.23}, {"member": "50%: a vacancy of O, with orthorhombic Hf₀.₅Zr₀.₅O₂", "note": "In HSE06 and r²SCAN the step between the relaxed ends differs from its name, as Si169–H263 also forms. In r²SCAN another route's start, with the reactants placed otherwise, lies 0.36 eV under this one's, so the barrier from there is that much higher. The two paths differ in whether Hf46–H262 changes, so some of the functionals' spread may come from that.", "HSE06": -0.81, "HISS": -0.89, "r²SCAN": -0.83, "r²SCAN+rVV10": -0.81, "RPBE": -0.63}], "agreement": {"margin": 0.05, "all methods": {"on_each_member's_sign": {"agree": 2, "disagree": 0}, "on_each_pair's_order": {"agree": 1, "disagree": 0}}, "HISS against HSE06": {"on_each_member's_sign": {"agree": 2, "disagree": 0}, "on_each_pair's_order": {"agree": 1, "disagree": 0}, "mean_difference": -0.09, "mean_absolute_difference_as_percent_of_the_mean_size": 14.0, "mean_absolute_difference_in_changes_between_members_as_percent_of_their_mean_size": 6.1}, "r²SCAN against HSE06": {"on_each_member's_sign": {"agree": 2, "disagree": 0}, "on_each_pair's_order": {"agree": 1, "disagree": 0}, "mean_difference": -0.03, "mean_absolute_difference_as_percent_of_the_mean_size": 4.7, "mean_absolute_difference_in_changes_between_members_as_percent_of_their_mean_size": 6.1}, "r²SCAN+rVV10 against HSE06": {"on_each_member's_sign": {"agree": 2, "disagree": 0}, "on_each_pair's_order": {"agree": 1, "disagree": 0}, "mean_difference": -0.01, "mean_absolute_difference_as_percent_of_the_mean_size": 1.6, "mean_absolute_difference_in_changes_between_members_as_percent_of_their_mean_size": 6.1}, "RPBE against HSE06": {"on_each_member's_sign": {"agree": 2, "disagree": 0}, "on_each_pair's_order": {"agree": 1, "disagree": 0}, "mean_difference": 0.215, "mean_absolute_difference_as_percent_of_the_mean_size": 33.3, "mean_absolute_difference_in_changes_between_members_as_percent_of_their_mean_size": 21.2}}}, {"quantity": "the top's height over the separated reactants, with the site neutral, any molecule in the gas and any carrier at the band edge of the material that each member names, in eV", "methods_and_checks": ["Plane-wave PAW DFT, with waves that fade out about a cutoff of 510 eV and end at 561, the one k-point (¼, ¼, ¼) and 0.01 eV of Gaussian smearing. A learned potential proposed each route, and r²SCAN and HSE06 each relaxed its ends and its elastic band, unless a member's note says otherwise. The other hybrids are single points on HSE06's path, and the other functionals on r²SCAN's. Each member has its own lowest route, so the partner atoms can differ, as well as what the series changes. A route has a start and an end. Each is this route's own local minimum, with the reactants or the products side by side, and their lowest form can lie well under it. A site alone was relaxed once from the clean stack's structure, with no search for lower forms. Against 10 measured activation energies of H₂'s reaction with dangling bonds and of the H's loss, with zero-point terms, HSE06 was 0.35 eV off on average (16% of their size). That missed our marks, but beat predicting no change between like cases. The others' mean misses were: HISS 0.36 eV (17%), r²SCAN 0.39 eV (18%). At the Si and Ge of a channel, its barriers counted from H₂ in the gas were on average 0.33 eV too low (21%), and its energies to free an H atom 0.48 eV too high (18%). Some of the measured barriers count from H₂ dissolved in the oxide, which could move that first error by 0.1 eV (6%) either way. Those are all in Si, SiGe, SiC or SiO₂, and no other material's, passivant's or step's energy was checked."], "members": [{"member": "0%: a vacancy of O, with orthorhombic HfO₂", "note": "In HSE06 and r²SCAN the step between the relaxed ends differs from its name, as Si169–H263 also forms.", "HSE06": 1.64, "HISS": 1.64, "r²SCAN": 1.46, "r²SCAN+rVV10": 1.34, "RPBE": 2.07}, {"member": "50%: a vacancy of O, with orthorhombic Hf₀.₅Zr₀.₅O₂", "note": "In HSE06 and r²SCAN the step between the relaxed ends differs from its name, as Si169–H263 also forms. In r²SCAN another route's start, with the reactants placed otherwise, lies 0.36 eV under this one's, so the barrier from there is that much higher. The two paths differ in whether Hf46–H262 changes, so some of the functionals' spread may come from that.", "HSE06": 1.47, "HISS": 1.45, "r²SCAN": 1.38, "r²SCAN+rVV10": 1.26, "RPBE": 1.94}], "agreement": {"margin": 0.05, "all methods": {"on_each_member's_sign": {"agree": 2, "disagree": 0}, "on_each_pair's_order": {"agree": 1, "disagree": 0}}, "HISS against HSE06": {"on_each_member's_sign": {"agree": 2, "disagree": 0}, "on_each_pair's_order": {"agree": 1, "disagree": 0}, "mean_difference": -0.01, "mean_absolute_difference_as_percent_of_the_mean_size": 0.6, "mean_absolute_difference_in_changes_between_members_as_percent_of_their_mean_size": 11.8}, "r²SCAN against HSE06": {"on_each_member's_sign": {"agree": 2, "disagree": 0}, "on_each_pair's_order": {"agree": 1, "disagree": 0}, "mean_difference": -0.135, "mean_absolute_difference_as_percent_of_the_mean_size": 8.7, "mean_absolute_difference_in_changes_between_members_as_percent_of_their_mean_size": 52.9}, "r²SCAN+rVV10 against HSE06": {"on_each_member's_sign": {"agree": 2, "disagree": 0}, "on_each_pair's_order": {"agree": 1, "disagree": 0}, "mean_difference": -0.255, "mean_absolute_difference_as_percent_of_the_mean_size": 16.4, "mean_absolute_difference_in_changes_between_members_as_percent_of_their_mean_size": 52.9}, "RPBE against HSE06": {"on_each_member's_sign": {"agree": 2, "disagree": 0}, "on_each_pair's_order": {"agree": 1, "disagree": 0}, "mean_difference": 0.45, "mean_absolute_difference_as_percent_of_the_mean_size": 28.9, "mean_absolute_difference_in_changes_between_members_as_percent_of_their_mean_size": 23.5}}}]}